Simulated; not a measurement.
{"formula": "MnFeTi2O6", "space_group": "P1", "property": "electric field gradients and quadrupole couplings", "method": {"name": "r²SCAN+U (U = 1.7 eV on Mn, 2.5 eV on Fe and 1.4 eV on Ti)", "program": "dft", "known_error": "In our tests on 74 crystals, none a known magnet or with a U, 83 quadrupole couplings lay typically 10% from the measured ones, but small ones can be far off, and in four salts with nearly degenerate d orbitals Fe's Mössbauer splittings were mostly 1.6 to 3 times too large."}, "notes": ["The gradients are for atoms at rest. Vzz is the tensor's principal value of largest size. A coupling is the size of eQVzz/h, for the isotope's tabulated quadrupole moment Q (Stone, IAEA, INDC(NDS)-0833, 2021). A site's number counts its element's sites in the structure's order.", "The gradients are those of the magnetic state, whose order, uneven filling of the orbitals or slight distortion can give a site a gradient or an asymmetry that the structure's symmetry forbids. Where it makes a site's atoms differ, the largest is given. An NQR line leaves out the hyperfine field of that order, which would split it.", "The remaining notes are on the crystal's structure and ground state.", "In our tests on oxides, the gap in r²SCAN with a U missed measured ones by 0.5 eV on average, and was about as often too wide as too narrow.", "r²SCAN+U can choose the wrong magnetic order, or give one to a crystal that really has none."], "caution": "Some of these results are doubtful; see the notes after them.", "structure": {"cell": {"a": 5.111, "b": 5.114, "c": 5.552, "alpha": 91.15, "beta": 116.32, "gamma": 119.56}, "sites": [["Mn", "1a", 0, 0, 0], ["Fe", "1a", 0.4272, 0.7105, 0.1435], ["Ti", "1a", 0.0097, 0.5025, 0.5165], ["Ti", "1a", 0.425, 0.2095, 0.6349], ["O", "1a", 0.214, 0.7911, 0.3442], ["O", "1a", 0.2371, 0.9198, 0.8094], ["O", "1a", 0.4953, 0.5729, 0.8197], ["O", "1a", 0.5533, 0.4064, 0.348], ["O", "1a", 0.8862, 0.3109, 0.808], ["O", "1a", 0.9438, 0.1364, 0.3464]], "relaxed_in": "r²SCAN+U (U = 1.7 eV on Mn, 2.5 eV on Fe and 1.4 eV on Ti)", "starting_structure": "a calculated one from the Materials Project"}, "values": {"sites": {"Mn": {"Vzz_1e21_V_per_m2": -1.5, "asymmetry": 0.98, "isotope": "55Mn", "quadrupole_coupling_size_MHz": 11.9, "highest_NQR_line_MHz": 3.17}, "Fe": {"Vzz_1e21_V_per_m2": 17.2, "asymmetry": 0.01}, "Ti1": {"Vzz_1e21_V_per_m2": 3.01, "asymmetry": 0.15, "isotope": "49Ti", "quadrupole_coupling_size_MHz": 18.0, "highest_NQR_line_MHz": 3.85}, "Ti2": {"Vzz_1e21_V_per_m2": 2.5, "asymmetry": 0.37, "isotope": "49Ti", "quadrupole_coupling_size_MHz": 14.9, "highest_NQR_line_MHz": 3.16}, "O1": {"Vzz_1e21_V_per_m2": -2.38, "asymmetry": 0.81, "isotope": "17O", "quadrupole_coupling_size_MHz": 1.47, "highest_NQR_line_MHz": 0.402}, "O2": {"Vzz_1e21_V_per_m2": -2.2, "asymmetry": 0.64, "isotope": "17O", "quadrupole_coupling_size_MHz": 1.36, "highest_NQR_line_MHz": 0.382}, "O3": {"Vzz_1e21_V_per_m2": -2.32, "asymmetry": 0.54, "isotope": "17O", "quadrupole_coupling_size_MHz": 1.43, "highest_NQR_line_MHz": 0.409}, "O4": {"Vzz_1e21_V_per_m2": -2.17, "asymmetry": 0.99, "isotope": "17O", "quadrupole_coupling_size_MHz": 1.34, "highest_NQR_line_MHz": 0.356}, "O5": {"Vzz_1e21_V_per_m2": -2.26, "asymmetry": 0.65, "isotope": "17O", "quadrupole_coupling_size_MHz": 1.4, "highest_NQR_line_MHz": 0.393}, "O6": {"Vzz_1e21_V_per_m2": -2.42, "asymmetry": 0.74, "isotope": "17O", "quadrupole_coupling_size_MHz": 1.5, "highest_NQR_line_MHz": 0.414}}}, "ground_state": {"method": "r²SCAN+U", "program": "dft", "energy_above_hull_meV_per_atom": 0, "magnetic_order": "antiferromagnetic"}, "notes_on_the_results": {"notes": ["By Löwdin's projections, Mn's d orbitals hold 5.22 electrons, and dxy + dx²−y² − (dxz + dyz)/2 − dz² is 0.00, with z along the axis of Vzz. These counts move charge from anions to cations, so they compare only between sites with like neighbours, and to about 0.03 electron. A positive imbalance makes Vzz more positive, but uneven p orbitals, which aren't counted, often outweigh it.", "Where the asymmetry is near 1, Vzz's sign and axis say little.", "The remaining notes are on the crystal's structure and ground state.", "The electrons with a U may settle in several states, and this is the lowest that a search found in this cell."]}, "run_times": {"this_property": ["r²SCAN+U single point with electric field gradients (20 atoms, 192 k-points, spin-polarised): 2.5 min on 16 vCPUs (AMD EPYC).", "r²SCAN+U single point (20 atoms, 192 k-points, spin-polarised): 1.7 min on 16 vCPUs (AMD EPYC).", "Together these used 68 vCPU-minutes."]}}